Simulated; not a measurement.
{"formula": "BiMg2CrO6", "space_group": "Cmcm", "property": "band gap and magnetic moments under pressure", "method": {"name": "r²SCAN+U (U = 1 eV on Cr), from cells of slightly less and more volume with the shape and atoms relaxed, at 0 K", "program": "dft", "known_error": "In our tests of r²SCAN on nine mostly stiff crystals without moments, the gap's dE/d ln V was on average 1.0 eV from the measured one and its dE/dP 7 meV per GPa, though a soft crystal's error per GPa can be many times that, and those tests say nothing of a magnet's slopes."}, "notes": ["The slopes leave out spin–orbit coupling, which can change them.", "The remaining notes are on the crystal's structure and ground state.", "r²SCAN+U can choose the wrong magnetic order, or give one to a crystal that really has none."], "caution": "Some of these results are doubtful; see the notes after them.", "structure": {"cell": {"a": 7.923, "b": 12.336, "c": 5.4}, "sites": [["Bi", "4c", 0, 0.0928, 0.25], ["Mg", "8g", 0.1936, 0.4112, 0.25], ["Cr", "4c", 0, 0.6974, 0.25], ["O", "8e", 0.1687, 0, 0], ["O", "8f", 0, 0.3843, 0.0073], ["O", "8g", 0.1695, 0.7781, 0.25]], "relaxed_in": "r²SCAN+U (U = 1 eV on Cr)", "starting_structure": "a calculated one from the Open Quantum Materials Database"}, "values": {"gap_slope_with_pressure_meV_per_GPa": -15.1, "gap_slope_with_log_volume_eV": 1.27, "least_direct_gap_slope_with_log_volume_eV": 0.98, "log_moment_slope_with_log_volume": 0.17, "hydrostatic_bulk_modulus_GPa": 84.0}, "ground_state": {"method": "r²SCAN+U", "program": "dft", "energy_above_hull_meV_per_atom": 58, "band_gap_eV": 0.17, "band_gap_with_spin_orbit_eV": 0.17, "magnetic_order": "ferromagnetic", "kind_of_order_is_decided_in_this_method": false}, "notes_on_the_results": {"notes": ["With 1% less and more volume (steps of 0.01 in ln V), and the shape and atoms relaxed, in the same magnetic order, the pressure changes by +0.86 and −0.82 GPa, which is a bulk modulus of 84.0 GPa. Each 1% of volume changes a by 0.25%, b by 0.54% and c by 0.21%.", "The r²SCAN+U gap changes by −13 meV when squeezed and by +12 meV when stretched, so dE/d ln V is 1.27 eV and dE/dP is −15.1 meV per GPa.", "The least direct gap changes by −10 meV when squeezed and by +10 meV when stretched, so its dE/d ln V is 0.98 eV and its dE/dP is −11.7 meV per GPa.", "The integral of the spin density's size, which is 0.12 μB per atom, changes by −0.17% when squeezed and by +0.17% when stretched, so d ln m/d ln V is 0.17. The net moment doesn't change.", "A slope of under 1 eV in the volume is within the method's error, so even its sign is unsure.", "The remaining notes are on the crystal's structure and ground state.", "The magnetic order is undecided, since the lowest states are too close to rank with confidence.", "The gap depends on the order: in r²SCAN+U and on the same k-points, another state, with opposed spins and no net moment, has a gap that is 0.13 eV wider.", "In our tests on oxides of tetravalent or pentavalent Cr, so narrow a gap in r²SCAN with a U was typically a quarter of HSE06's. So it may be several times too narrow, though the only one that we could set against measurement was too wide."]}, "run_times": {"this_property": ["r²SCAN+U relaxation in a fixed cell, 6 runs (20 atoms, 175 k-points, spin-polarised): from 25 s (1 step) to 69 s (5 steps) on 16 vCPUs (AMD EPYC), summing to 5.1 min.", "r²SCAN+U single point with band energies, 3 runs (20 atoms, 175 k-points, bands at 97 k-points, spin-polarised): 34 to 41 s each on 16 vCPUs (AMD EPYC), summing to 1.9 min.", "Together these used 1.9 vCPU-hours."]}}